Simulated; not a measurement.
{"material": "amorphous SiO₂/largely crystalline HfO₂ with an oxide layer of 50% Nb and 50% Tl", "family": "dipole layers between amorphous silica and largely crystalline hafnia", "design": {"dopant": "Nb", "codopant": "Tl", "share": 50}, "added_cations_1e14_per_cm2": {"Nb": 3.63, "Tl": 3.63}, "method": "Learned potentials made this structure. NEP89 quenched the two films, and PET-MAD relaxed them, and then, with every mass set to 25 u, melted the middle of the stack at 5000 K, held it at 3200 K for 4.5 ps, cooled it to 1400 K in 9 ps and then to 100 K, and relaxed it. r²SCAN at 500 eV (PAW, Γ point, dipole correction) then relaxed it for up to 12 steps, towards 0.12 eV/Å. Atoms tagged 0 stayed where the potentials put them, and those tagged 2 moved as one body. The undoped stacks' and crystalline oxides' values were calculated beforehand in the DFT code, with the same PAW files. A threshold shift is the vacuum step of a blank, which is the same stack with a layer of HfO₂, less this stack's.", "check_against_measurements": "This method missed its check: for six elements, differences between mean shifts were 0.32 V off, where 0.25 was allowed and predicting no change gives 0.44. That supports a large change's direction, and not its size. The other quantities are unchecked. No measured shift was compared for Nb. No measured shift was compared for Tl.", "limits": "There is no silicon channel, gate metal or fixed charge, and the layer was put at the interface by hand. The potentials have no explicit long-range electrostatics. PET-MAD's energies favour large dipoles more than r²SCAN's do, so it probably exaggerates differences between layers. The slab's free faces can set its gap. The melt's height is fixed by an assumed volume for each oxide, which the added thickness mostly repeats.", "note": "This is one small glass. Its step scatters from glass to glass by 0.6 to 1.2 V, depending on the layer, so only the mean of many is a prediction. A state's shares are as the DFT code divides it among the atoms, and another division would give other shares.", "zero_of_the_shifts": "The blank only adds HfO₂ to HfO₂, which should shift nothing, yet its vacuum step lies 0.26 ± 0.05 V from that of the stack with no layer, for an unknown cause. So the zero of these shifts is unsure by about that much, and those from the blank were mostly more negative than the measured ones.", "threshold_shift_of_all_cells_V": {"mean": -0.577, "standard_error": 0.077, "cells": 125, "mean_from_the_stack_with_no_layer": -0.313}, "r2SCAN": {"vacuum_step_hafnia_less_silica_eV": -0.303, "slab_gap_eV": 2.597, "highest_filled_state_shares": {"O": 0.95, "Si": 0.0, "Hf": 0.04, "Tl": 0.0, "Nb": 0.0}, "lowest_empty_state_shares": {"O": 0.32, "Si": 0.0, "Hf": 0.03, "Tl": 0.01, "Nb": 0.64}, "threshold_shift_V": -1.222, "largest_force_left_eV_per_angstrom": 0.069, "dopants": {"Nb": {"effective_coordination_number": 4.55, "oxygen_bond_angstrom": 1.918, "share_of_its_oxygens_on_Si": 0.24, "share_of_its_oxygens_on_Hf": 0.59}, "Tl": {"effective_coordination_number": 6.5, "oxygen_bond_angstrom": 2.871, "share_of_its_oxygens_on_Si": 0.42, "share_of_its_oxygens_on_Hf": 0.55}}, "Si_O_Si_bridges": 43, "oxygens_on_one_Si": 10, "O_O_bonds": 0}, "structure_from_the_learned_potentials": {"cell_angstrom": [10.5, 10.5, 29.0], "elements": "O Si Si O O O Si O O O O Si O Si Si O Si Si O O O Si Si O O O O O O O O O Si O O O Si Si O O O Si O O O O Si O Si O Si O O O O Si O O Si Si O O Si Si O O Si O Si O O O Hf O O Hf O O Hf O O O Hf Hf Hf O O Hf O O Hf O O Hf O O O Hf O O O O O O Hf Hf O O O O O O O O O O O Hf Hf O O O O O O Hf Hf O O Hf O O Hf Hf Hf O O O O Hf O Hf Hf Hf Tl O Nb Nb Tl O Tl O Nb O Nb O O O O O O O Tl O", "tags": "11011110011110101111101110110111100101000000001100000110011111001001000012212211222112212211122211111112211121121222122111212212221122222111122111111111111111111111", "positions_angstrom": [[1.345, 2.362, 9.313], [1.814, 8.184, 9.171], [0.545, 3.571, 8.626], [0.209, 9.373, 12.803], [0.276, 4.73, 9.717], [8.797, 4.177, 11.11], [4.487, 1.004, 11.611], [4.433, 6.752, 5.039], [5.133, 9.379, 5.535], [7.345, 9.906, 9.18], [4.873, 5.548, 9.282], [9.618, 5.458, 10.566], [0.1, 0.663, 14.805], [8.955, 9.348, 6.675], [3.89, 8.822, 10.876], [5.259, 4.156, 5.095], [1.359, 3.726, 13.218], [4.936, 6.605, 15.04], [1.895, 5.303, 12.858], [5.432, 0.872, 10.28], [7.766, 3.054, 15.036], [8.358, 6.497, 7.929], [2.818, 6.674, 12.97], [5.134, 1.484, 12.972], [3.32, 2.002, 11.11], [4.256, 7.725, 7.476], [8.81, 6.421, 9.494], [1.287, 0.414, 11.042], [6.817, 6.023, 7.853], [3.948, 9.995, 11.968], [10.448, 4.08, 13.921], [5.277, 8.793, 10.001], [5.782, 10.191, 9.226], [9.848, 2.943, 7.651], [9.446, 10.3, 7.889], [3.361, 7.47, 11.634], [4.066, 5.213, 5.473], [1.744, 1.932, 10.826], [5.896, 3.523, 7.505], [5.955, 1.586, 5.58], [10.474, 4.151, 5.362], [6.244, 3.152, 5.959], [1.408, 8.662, 7.712], [2.59, 8.597, 5.472], [10.284, 9.016, 5.75], [8.441, 7.936, 7.249], [7.826, 2.974, 10.632], [9.373, 10.153, 10.645], [6.064, 0.06, 6.193], [7.864, 3.404, 5.773], [1.165, 8.214, 6.179], [2.559, 4.74, 5.025], [1.379, 4.453, 7.528], [8.425, 1.824, 9.618], [1.775, 7.608, 13.85], [1.242, 4.994, 5.977], [0.971, 6.608, 6.008], [2.499, 6.7, 9.067], [0.29, 9.659, 11.226], [8.706, 0.242, 9.297], [2.907, 9.251, 9.678], [6.751, 3.911, 9.818], [9.262, 3.897, 6.437], [3.867, 6.323, 8.266], [0.672, 8.343, 10.312], [5.434, 0.229, 7.693], [4.122, 8.143, 5.878], [9.963, 6.33, 11.869], [6.134, 4.733, 8.566], [9.126, 5.378, 7.079], [7.634, 10.082, 6.036], [3.843, 5.244, 7.072], [3.221, 1.953, 15.654], [5.581, 7.714, 22.158], [5.58, 10.438, 21.965], [9.219, 2.212, 19.789], [9.08, 7.714, 22.157], [7.332, 5.228, 23.919], [10.348, 6.374, 13.829], [4.194, 2.06, 17.75], [9.083, 10.437, 21.965], [0.33, 2.787, 23.969], [9.081, 3.935, 23.546], [5.57, 1.507, 19.345], [5.228, 3.913, 16.915], [3.83, 5.229, 23.92], [9.079, 2.464, 22.157], [9.298, 4.18, 15.69], [3.83, 8.037, 23.972], [7.33, 2.786, 23.975], [8.941, 5.997, 19.218], [9.139, 4.009, 19.181], [9.34, 7.889, 14.732], [9.082, 9.184, 23.548], [0.331, 8.036, 23.971], [0.332, 10.479, 23.922], [1.68, 4.212, 18.353], [2.443, 2.382, 19.102], [6.101, 7.668, 14.627], [9.416, 0.581, 18.524], [7.366, 1.65, 20.342], [7.156, 6.103, 20.08], [0.241, 6.284, 20.253], [0.33, 5.229, 23.92], [2.081, 3.934, 23.546], [7.746, 6.976, 15.627], [0.573, 5.658, 15.741], [8.716, 10.131, 16.375], [7.33, 10.477, 23.922], [6.44, 10.417, 18.54], [5.164, 2.467, 15.326], [9.082, 5.188, 21.962], [3.796, 1.232, 20.21], [2.082, 10.437, 21.965], [5.581, 5.188, 21.964], [5.581, 2.463, 22.159], [6.127, 3.43, 18.735], [5.581, 3.935, 23.546], [7.33, 6.599, 22.446], [4.189, 6.199, 13.648], [3.558, 3.859, 20.031], [3.306, 3.992, 16.236], [2.081, 2.463, 22.157], [9.007, 8.168, 18.913], [3.831, 2.787, 23.972], [3.83, 1.348, 22.448], [2.264, 5.651, 16.783], [7.331, 8.036, 23.974], [2.08, 5.188, 21.963], [2.081, 9.184, 23.547], [0.667, 1.884, 20.157], [3.883, 6.469, 20.358], [0.33, 6.598, 22.445], [5.582, 9.185, 23.548], [0.329, 1.348, 22.447], [2.08, 7.715, 22.155], [3.831, 10.478, 23.923], [0.909, 9.356, 16.365], [4.601, 5.454, 18.05], [2.126, 5.517, 19.85], [2.314, 2.826, 14.129], [7.33, 1.349, 22.448], [3.83, 6.599, 22.446], [5.327, 5.043, 19.864], [4.254, 8.26, 18.25], [2.064, 6.848, 18.331], [10.392, 0.775, 16.73], [6.433, 2.803, 13.66], [6.552, 6.448, 11.865], [3.677, 6.96, 15.996], [8.233, 10.078, 13.71], [8.582, 5.648, 17.087], [1.252, 9.585, 14.594], [1.036, 2.971, 11.833], [7.992, 9.455, 17.985], [9.892, 2.546, 16.716], [1.741, 1.393, 17.244], [8.518, 5.57, 14.376], [7.425, 2.274, 12.028], [7.029, 8.102, 17.17], [5.923, 5.453, 15.706], [2.788, 0.069, 14.76], [0.954, 9.12, 19.721], [5.961, 4.353, 13.054]]}, "structure_after_r2SCAN": {"cell_angstrom": [10.5, 10.5, 29.0], "elements": "O Si Si O O O Si O O O O Si O Si Si O Si Si O O O Si Si O O O O O O O O O Si O O O Si Si O O O Si O O O O Si O Si O Si O O O O Si O O Si Si O O Si Si O O Si O Si O O O Hf O O Hf O O Hf O O O Hf Hf Hf O O Hf O O Hf O O Hf O O O Hf O O O O O O Hf Hf O O O O O O O O O O O Hf Hf O O O O O O Hf Hf O O Hf O O Hf Hf Hf O O O O Hf O Hf Hf Hf Tl O Nb Nb Tl O Tl O Nb O Nb O O O O O O O Tl O", "tags": "11011110011110101111101110110111100101000000001100000110011111001001000012212211222112212211122211111112211121121222122111212212221122222111122111111111111111111111", "positions_angstrom": [[1.352, 2.359, 9.29], [1.867, 8.218, 9.161], [0.545, 3.571, 8.626], [0.293, 9.379, 12.776], [0.291, 4.738, 9.702], [8.816, 4.243, 11.111], [4.535, 1.092, 11.575], [4.433, 6.752, 5.039], [5.133, 9.379, 5.535], [7.383, 9.976, 9.186], [4.87, 5.538, 9.276], [9.659, 5.499, 10.55], [0.265, 0.774, 14.671], [8.955, 9.348, 6.675], [3.946, 8.9, 10.834], [5.259, 4.156, 5.095], [1.436, 3.832, 13.15], [5.097, 6.788, 14.898], [2.022, 5.38, 12.767], [5.487, 0.946, 10.252], [7.831, 3.254, 15.035], [8.358, 6.497, 7.929], [2.939, 6.744, 12.898], [5.184, 1.618, 12.913], [3.365, 2.072, 11.045], [4.256, 7.725, 7.476], [8.84, 6.451, 9.479], [1.35, 0.462, 11.059], [6.817, 6.023, 7.853], [3.996, 10.078, 11.92], [10.542, 4.218, 13.856], [5.337, 8.851, 9.984], [5.823, 10.247, 9.221], [9.848, 2.943, 7.651], [9.446, 10.3, 7.889], [3.44, 7.532, 11.552], [4.066, 5.213, 5.473], [1.785, 1.98, 10.806], [5.896, 3.523, 7.505], [5.955, 1.586, 5.58], [10.474, 4.151, 5.362], [6.244, 3.152, 5.959], [1.408, 8.662, 7.712], [2.59, 8.597, 5.472], [10.284, 9.016, 5.75], [8.441, 7.936, 7.249], [7.881, 3.016, 10.624], [9.433, 10.199, 10.634], [6.064, 0.06, 6.193], [7.864, 3.404, 5.773], [1.165, 8.214, 6.179], [2.559, 4.74, 5.025], [1.379, 4.453, 7.528], [8.497, 1.873, 9.611], [1.939, 7.704, 13.78], [1.242, 4.994, 5.977], [0.971, 6.608, 6.008], [2.51, 6.717, 9.068], [0.353, 9.705, 11.211], [8.752, 0.287, 9.296], [2.966, 9.299, 9.621], [6.785, 3.916, 9.801], [9.262, 3.897, 6.437], [3.867, 6.323, 8.266], [0.738, 8.398, 10.301], [5.434, 0.229, 7.693], [4.122, 8.143, 5.878], [10.062, 6.394, 11.81], [6.134, 4.733, 8.566], [9.126, 5.378, 7.079], [7.634, 10.082, 6.036], [3.843, 5.244, 7.072], [3.352, 2.112, 15.565], [5.758, 7.94, 21.976], [5.756, 10.664, 21.782], [9.394, 2.43, 19.635], [9.257, 7.94, 21.974], [7.509, 5.454, 23.737], [10.482, 6.542, 13.766], [4.341, 2.291, 17.634], [9.26, 10.663, 21.783], [0.507, 3.013, 23.787], [9.257, 4.161, 23.364], [5.742, 1.732, 19.22], [5.396, 4.085, 16.767], [4.006, 5.454, 23.737], [9.255, 2.689, 21.974], [9.406, 4.358, 15.622], [4.006, 8.262, 23.789], [7.507, 3.012, 23.792], [9.114, 6.206, 19.091], [9.332, 4.214, 18.999], [9.485, 8.05, 14.687], [9.259, 9.41, 23.366], [0.508, 8.262, 23.788], [0.508, 10.705, 23.739], [1.89, 4.414, 18.201], [2.626, 2.592, 18.978], [6.259, 7.829, 14.434], [9.578, 0.778, 18.37], [7.543, 1.869, 20.171], [7.322, 6.324, 19.91], [0.426, 6.517, 20.082], [0.506, 5.455, 23.737], [2.258, 4.16, 23.364], [7.881, 7.162, 15.528], [0.733, 5.816, 15.628], [8.874, 10.324, 16.235], [7.507, 10.703, 23.739], [6.581, 10.667, 18.365], [5.305, 2.576, 15.244], [9.259, 5.414, 21.78], [3.961, 1.441, 20.06], [2.258, 10.663, 21.782], [5.758, 5.414, 21.781], [5.758, 2.689, 21.976], [6.304, 3.654, 18.581], [5.758, 4.161, 23.364], [7.507, 6.825, 22.263], [4.334, 6.288, 13.544], [3.747, 4.075, 19.907], [3.477, 4.169, 16.039], [2.258, 2.689, 21.974], [9.13, 8.364, 18.735], [4.007, 3.013, 23.79], [4.007, 1.574, 22.265], [2.459, 5.83, 16.632], [7.508, 8.262, 23.791], [2.256, 5.414, 21.781], [2.258, 9.41, 23.365], [0.834, 2.096, 19.993], [4.066, 6.706, 20.17], [0.506, 6.824, 22.263], [5.758, 9.411, 23.366], [0.506, 1.574, 22.264], [2.257, 7.941, 21.972], [4.007, 10.704, 23.74], [1.074, 9.536, 16.304], [4.691, 5.613, 17.876], [2.311, 5.744, 19.678], [2.397, 2.924, 14.04], [7.506, 1.575, 22.265], [4.007, 6.825, 22.263], [5.488, 5.274, 19.693], [4.361, 8.538, 18.069], [2.227, 7.055, 18.152], [10.561, 0.932, 16.618], [6.538, 2.896, 13.616], [6.673, 6.554, 11.844], [3.852, 7.183, 15.846], [8.367, 10.252, 13.641], [8.717, 5.866, 16.985], [1.42, 9.718, 14.524], [1.081, 3.042, 11.788], [8.116, 9.663, 17.833], [10.099, 2.711, 16.546], [1.916, 1.568, 17.126], [8.652, 5.743, 14.293], [7.525, 2.286, 12.014], [7.112, 8.346, 17.007], [6.079, 5.658, 15.593], [2.948, 0.203, 14.666], [1.102, 9.303, 19.567], [6.089, 4.431, 12.974]]}, "run_times": ["melt and quench of 2 cells with the learned potential PET-MAD, 64 runs (164 atoms): 2,164 to 11,485 s each on 4 vCPUs (AMD EPYC, Intel Xeon).", "r²SCAN relaxation, 126 runs (164 atoms): 118 to 1,470 s each on 16 vCPUs (AMD EPYC, Intel Xeon).", "HSE06 single point, 4 runs (164 atoms): 446 to 1,003 s each on 16 vCPUs (AMD EPYC, Intel Xeon)."]}